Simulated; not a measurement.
{"formula": "Ir2Si", "space_group": "Pnma", "property": "dilute substitutional solute", "of": {"solute": "P"}, "method": {"name": "r²SCAN supercell, relaxed in a fixed cell and corrected for its strain", "program": "dft", "known_error": "In pure non-magnetic metals, plain r²SCAN missed 22 measured heats of solution by 0.13 eV on average and up to 0.5, 32 changes of volume by 0.6 Å³ and up to 3.8, with transition metals' the worst, and 18 bindings with a vacancy by 0.07 eV and up to 0.2, and all three heats at saturation were 0.3 to 0.7 eV too high; no compound was checked."}, "notes": ["One atom of P took the place of one of Si or Ir in a supercell of 48 atoms that repeats every 9.3 Å, and the atoms were relaxed in the fixed cell. Each of three unlike sites was calculated.", "An element's sites are numbered in the order in which the structure lists them.", "The values leave out spin–orbit coupling.", "The remaining notes are on the crystal's structure and ground state.", "A real form can lie above another if it is made at high pressure or temperature. DFT can also misrank two forms, as r²SCAN puts rutile above anatase, and hcp Co above bcc."], "caution": "The crystal's structure or ground state is in some doubt; see the notes after the results.", "structure": {"cell": {"a": 5.281, "b": 3.985, "c": 7.669}, "sites": [["Ir", "4c", 0.0232, 0.25, 0.2], ["Ir", "4c", 0.1603, 0.25, 0.574], ["Si", "4c", 0.2063, 0.25, 0.8989]], "relaxed_in": "r²SCAN", "starting_structure": "a calculated one from the Materials Project"}, "values": {"replaces": "Si", "heat_of_solution_from_its_element_eV": -0.69, "chemical_potential_of_the_replaced_atom_for_that_heat_from_its_element_eV": -1.7, "heat_of_solution_at_saturation_eV": 0.76, "change_of_volume_Å3_per_solute_atom": 0.3}, "ground_state": {"method": "r²SCAN", "program": "dft", "energy_above_hull_meV_per_atom": 75, "magnetic_order": "none"}, "notes_on_the_results": {"notes": ["Its heat of solution on Si is −0.69 eV, counted from black P (space group Cmce; measured enthalpies usually start from red P or else from white P, which lies higher), so dissolving it gives off heat. By these energies the host lies above a mixture of other phases, and so can't grow in equilibrium. The conditions that those would set stand in for its growth, with a chemical potential, counted from the element at 0 K, of −1.70 eV for Si. The heat would be 1.59 eV on Ir1 and 2.26 eV on Ir2. At saturation the heat on Si is 0.76 eV, with chemical potentials, counted from the elements at 0 K, of −1.45 eV for P and −1.70 eV for Si, in equilibrium with elemental Ir, solid Ir₃Si₂ (structure by analogy) and solid Ir₄SiP from OQMD. That heat depends on how stable solid Ir₃Si₂ and solid Ir₄SiP really are, for which only a predicted structure was used. The higher the heat at saturation, the less dissolves. The host lies 75 meV per atom above its competing phases of other formulas, and is taken as level with them for the chemical potentials, which is a convention: setting them by the host and some of those phases could move a heat by many times that much.", "With the P on Si, relaxing moves the nearest atoms: 7 Ir by between 0.09 Å inwards and 0.01 Å outwards. The P ends 0.04 Å off the site, and as nearest neighbours has 7 Ir at 2.32 to 2.51 Å. By the cell's stress and the host's bulk modulus, each atom of P would swell the crystal by 0.3 Å³, or 2% of a mean atom's volume. This state has no moments, and no run started with one on the solute.", "On Ir1 the P would change the volume by +3.8 Å³, ends 0.59 Å off the site, and has 3 Ir at 2.28 to 2.41 Å and 3 Si at 2.58 to 2.73 Å. On Ir2 it would change the volume by +4.4 Å³, ends 0.59 Å off the site, and has 4 Ir at 2.39 to 2.46 Å and 3 Si at 2.52 to 2.63 Å.", "No site between the atoms was calculated. Each cell was relaxed again after the P had been pushed 0.3 Å off its place, so that no symmetry could hold it. That gained no more than 0.02 eV. A lower form may still have been missed. Zero-point motion and the entropy of vibrations are left out.", "The remaining notes are on the crystal's structure and ground state.", "Another structure of this formula, one from Alexandria in space group Fm-3m, lies 43 meV per atom below the crystal."]}, "run_times": {"this_property": ["Choice of a supercell: 2 s on 16 vCPUs (Intel Xeon).", "r²SCAN single point (12 atoms, 1,024 k-points): 44 s on 4 vCPUs (Intel Xeon Platinum 8175M).", "r²SCAN single point, 8 runs: from 14 s (12 atoms, 1,024 k-points) to 5.2 min (48 atoms, 256 k-points) on 16 vCPUs, summing to 13 min.", "r²SCAN relaxation in a fixed cell, 9 runs (48 atoms, 3×3×3 k-mesh): from 35 s to 82 s (both of those: 5 steps) on 16 vCPUs, summing to 7.9 min.", "Together these used 5.6 vCPU-hours.", "Its runs, timed or not, include those on the perfect crystal, but not any shared ones behind its elements' energies and its competing phases."]}}